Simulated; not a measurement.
{"formula": "SrRh4Sn6", "space_group": "I-42m", "property": "orbital make-up of the electronic states", "method": {"name": "r²SCAN, with Löwdin's projections of the states", "program": "our DFT code", "known_error": "In our tests on 61 crystals, our DFT code and VASP agreed within 0.05 eV on a centre and 1 point on a share nine times in ten, but another choice of orbitals often changes a share by 10 to 60% of itself, and typically moves a centre by 0.1 eV, or by 0.3 for an early metal's d and 0.7 for a metal's p."}, "notes": ["Our DFT code projects the states on free atoms' orbitals, made orthogonal by Löwdin's method, and our own script averages over energy, so counts and shares are approximate.", "A shell's centre is the mean energy of the middle 80% of its filled states, over all its element's atoms, and its marks are the means around their 10% and 90% points. Its count includes its share of the bonds, so a formally empty shell has one too.", "Energies are from the Fermi level, and states are counted down to −12 eV, or −17 for Sn 5s and Sn 5p. A shell may have gaps between its marks, so its centre is a mean and needn't be a level. Weight in a distant band can pull a mark far out, and the centre too.", "Densities of states are of both spins, and are converged to about 5%, except beside narrow peaks and in dips. Those at the Fermi level are averaged over about 0.1 eV, so beside a steep edge they take in its tail.", "The rest of the states lies in shells that aren't named, such as most elements' outer s, or in no orbital, as between the atoms. Most metals' empty p shells aren't projected on, so their neighbours' counts and shares take in part of that weight.", "The empty d shell of Sr is projected on for the shares, and not for the counts.", "The d shell of Sr is wide enough to take in part of the neighbours' states, so its weight at the Fermi level can be too high.", "These states are calculated without spin–orbit coupling, which would split Sn 5p."], "values": {"filled_shells": {"Rh 4d": {"electrons_per_atom": 8.5, "centre_eV": -2.92, "lower_mark_eV": -5.0, "upper_mark_eV": -1.6}, "Sn 5s": {"electrons_per_atom": 1.5, "centre_eV": -7.83, "lower_mark_eV": -9.8, "upper_mark_eV": -3.4}, "Sn 5p": {"electrons_per_atom": 2.6, "centre_eV": -3.36, "lower_mark_eV": -6.9, "upper_mark_eV": -1.0}}, "states_at_the_fermi_level_per_eV_per_atom": 0.27, "mean_states_per_eV_per_atom_in_ranges_from_the_fermi_level": {"−1.5 to 0 eV": 0.36, "−0.3 to 0 eV": 0.22, "0 to 0.3 eV": 0.28, "0 to 1.5 eV": 0.47}, "shares_at_the_fermi_level_percent": {"Rh 4d": 46, "Sn 5p": 41, "Sr 4d": 5, "Sn 5s": 5, "the rest": 3}, "states_at_the_fermi_level_per_eV_per_atom_of_its_element": {"Sr 4d": 0.15, "Rh 4d": 0.34, "Sn 5s": 0.023, "Sn 5p": 0.2}}, "structure": {"cell": {"a": 7.005, "c": 9.675}, "sites": [["Sr", "2a", 0, 0, 0], ["Rh", "8i", 0.1766, 0.1766, 0.4181], ["Sn", "4c", 0, 0.5, 0], ["Sn", "8i", 0.1726, 0.1726, 0.6993]], "relaxed_in": "r²SCAN", "starting_structure": "a calculated one from the Open Quantum Materials Database"}, "ground_state": {"method": "r²SCAN", "program": "our DFT code", "energy_above_hull_meV_per_atom": 0, "magnetic_order": "none"}, "notes_on_the_results": {"notes": ["Within 1.5 eV of the Fermi level the density of states, per eV and atom and averaged over about 0.1 eV, is highest (0.70) at −1.40 eV. Within 1.5 eV of the Fermi level it is lowest (0.21) at −0.20 eV."]}, "run_times": {"this_property": ["Our DFT code, r²SCAN single point with density of states, 2 runs (11 atoms, 7×7×7 k-mesh, 13×13×13 k-mesh for the density of states): 58 to 60 s each on 16 vCPUs (AMD EPYC).", "Of these, the runs added for the analysis of the shells (methods run: r²SCAN) used 16 vCPU-minutes.", "Of these, the runs added for the analysis of the Fermi level (methods run: r²SCAN) used 15 vCPU-minutes.", "A calculation may also rest on runs that weren't added for it."]}}